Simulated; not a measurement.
{"formula": "Mg4HgS5", "space_group": "R3m", "property": "relaxed structure and formation energy", "method": {"name": "r²SCAN", "program": "dft", "known_error": "On compounds other than oxides and halides in our tests, it missed measured formation enthalpies by 0.06 eV per atom and volumes by 1.6% on average. Its competing phases and elements may have used one too. Put on one zero, their energies agreed within 0.13 meV per atom in nine of ten, but about one magnetic run in fifty ended in another state."}, "notes": ["A learned potential took the relaxation's first steps, and DFT finished it. No distortion of lower symmetry was looked for, except any that an order of spins or orbitals brings, so the crystal may be unstable against one.", "The values with spin–orbit coupling rest on a further run, with no atom moved. All the others leave it out.", "The hull is built from a list of measured and predicted phases of these elements, in the same method. Most of those were relaxed by a learned potential and then loosely by DFT, which in a few left the potential's cell as it was.", "A label such as Mg1 counts that element's sites, in the structure's order.", "The formation energy is relative to hcp Mg, solid Hg and orthorhombic S₈.", "Our list of phases has no other structure of this formula, so none was compared.", "The gap in r²SCAN is typically 20 to 30% too narrow, by our tests."], "values": {"formation_energy_eV_per_atom": -1.352, "energy_above_hull_meV_per_atom": 38, "cohesive_energy_eV_per_atom": 3.56, "band_gap_eV": 1.72, "gap_is_direct": true, "least_direct_gap_eV": 1.72, "density_g_per_cm3": 3.26, "volume_Å3_per_atom": 23.34, "magnetic_order": "none", "formation_energy_with_spin_orbit_eV_per_atom": -1.355, "band_gap_with_spin_orbit_eV": 1.69, "least_direct_gap_with_spin_orbit_eV": 1.69, "dimensions_of_bonding": 3, "is_polar": true, "nearest_neighbours_Å": {"Mg–S": 2.45, "Hg–S": 2.54}, "neighbours": {"Mg1, Mg2, Mg3 and Mg4": "4 S at 2.45 to 2.47 Å [MgS₄ tetrahedron]", "Hg": "4 S (3 at 2.54 and 1 at 2.55 Å) [HgS₄ tetrahedron, angles 106 to 113°]", "S1, S2 and S4": "4 Mg at 2.45 to 2.47 Å", "S3": "3 Mg at 2.45 Å and 1 Hg at 2.55 Å", "S5": "1 Mg at 2.45 Å and 3 Hg at 2.54 Å"}, "shortest_distances_of_other_pairs_Å": {"Mg–Mg": 3.99}, "lowest_mixture_of_other_formulas": [{"formula": "MgS", "space_group": "Fm-3m", "share_of_atoms": 0.8, "formation_energy_eV_per_atom": -1.677, "structure_is_from": "the Materials Project"}, {"formula": "HgS", "space_group": "P3_221", "share_of_atoms": 0.2, "formation_energy_eV_per_atom": -0.24, "structure_is_from": "the Materials Project"}], "energy_above_that_mixture_meV_per_atom": 38}, "structure": {"cell": {"a": 4.044, "c": 49.432}, "sites": [["Mg", "3a", 0, 0, 0], ["Mg", "3a", 0, 0, 0.1969], ["Mg", "3a", 0, 0, 0.3988], ["Mg", "3a", 0, 0, 0.7978], ["Hg", "3a", 0, 0, 0.597], ["S", "3a", 0, 0, 0.1472], ["S", "3a", 0, 0, 0.3492], ["S", "3a", 0, 0, 0.5454], ["S", "3a", 0, 0, 0.7482], ["S", "3a", 0, 0, 0.9505]], "relaxed_in": "r²SCAN", "before_relaxation": {"source": "a calculated one from the Alexandria database", "space_group": "R3m", "cell": {"a": 4.075, "c": 49.752}, "sites": [["Mg", "3a", 0, 0, 0], ["Mg", "3a", 0, 0, 0.1965], ["Mg", "3a", 0, 0, 0.3987], ["Mg", "3a", 0, 0, 0.7976], ["Hg", "3a", 0, 0, 0.5967], ["S", "3a", 0, 0, 0.1468], ["S", "3a", 0, 0, 0.3491], ["S", "3a", 0, 0, 0.545], ["S", "3a", 0, 0, 0.748], ["S", "3a", 0, 0, 0.9505]]}}, "notes_on_the_results": {"notes": ["Through their 4 S, Mg1 and Mg2 each share corners with 9 Mg (Mg–S–Mg 109 to 111°) and 3 Hg. Through their 4 S, Mg3 and Mg4 each share corners with 12 Mg (Mg–S–Mg 109 to 110°). Through its 4 S, Hg shares corners with 6 Mg and 6 Hg (Hg–S–Hg 106°).", "The relaxed crystal is itself among the listed phases, one from Alexandria.", "No moments survive from a start with parallel spins.", "The band gap is direct, at Γ."]}, "run_times": {"relaxation_and_ground_state": ["The learned potential PET-MAD, first guess at the structure, which DFT may not use (10 atoms): 8 s on 4 vCPUs (AMD EPYC).", "r²SCAN single point, 3 runs (10 atoms): from 7 s (25 k-points) to 21 s (49 k-points, spin-polarised) on 4 vCPUs, summing to 36 s.", "r²SCAN relaxation (10 atoms, 49 k-points, 5 steps): 11 s on 4 vCPUs (Intel Xeon 6975P-C).", "r²SCAN single point with band energies, 2 runs (10 atoms, 49 k-points): 8 s (bands at 3 k-points) and 12 s (bands at 28 k-points) on 4 vCPUs (AMD EPYC).", "r²SCAN+SOC single point with band energies (10 atoms, 25 k-points, bands at 7 k-points): 15 s on 4 vCPUs (AMD EPYC).", "Together these used 6.0 vCPU-minutes."]}}